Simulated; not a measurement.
{"what": "The least recoil energy that knocks O off a surface, as in sputtering and in the ion step of plasma atomic layer etching", "surface": "a monolayer of MoS₂, then modified (S replaced by 2 O: 4 in the cell, or 2.9 per nm²)", "kick": "It's given to the O atom, along the outward normal.", "series": "Other records change the material, its ending, the modifier, its coverage, the kicked atoms or the angle.", "method": "Born–Oppenheimer molecular dynamics in plane-wave PAW DFT, with r²SCAN in VASP, a cutoff of 400 eV and no dipole correction. It has Γ alone, Gaussian smearing of 0.08 eV, whose free energy it follows, and the PAW files Mo, O and S.", "search": "The kicked atoms are given one common velocity, and the rest start still, at 0 K. Velocity Verlet moves them on VASP's forces, with no thermostat and a time step that keeps each move under about 0.1 Å. As bonds stretch, the electrons are solved again from spin-polarised starts, and a lower state is taken. A trial near the threshold then goes back to about where that state became the lower. The energy that it still gains is added to the outward motion of the kicked atoms and their ligands. A trial ends once the leading atom has turned back, or has come clear, with whatever it carries, by 2.5 Å more than the covalent radii's sum and at least 4 Å, or by 0.8 Å less once it's over the whole slab and pulled by under 0.2 eV/Å. One that does neither in 1.6 ps or 700 steps, or that nears the slab's next image, counts as not leaving. One that is clear counts as leaving if it has energy to spare. That is its kinetic energy along the normal, less the binding that remains and the numerical drift of the total energy, of which a hot molecule, or one with atoms that weren't kicked, is charged only its rise's share. The binding comes from the slab and the fragment calculated apart, each neutral and as it stands. Kicks are tried until one that takes it off and one that doesn't lie within 6%. That assumes that a stronger kick never does less, which can fail where the atom runs into others or can take them with it. Where that seemed likely, a weaker kick was tried too.", "limits": "This is one site and one direction, and counts only the first flight. What leaves is taken to be neutral, and the electrons stay in their lowest state that was found. Their total spin is free to change, which a real flight may be too quick for, and would then cost more. There are no vibrations, which would spread the threshold, and no spin–orbit coupling, which would lower it for a heavy open-shell atom. It isn't the ion energy at which sputtering begins, since an ion passes on only part of its energy, and that has to be turned outwards.", "check_against_measurements": "Three thresholds in r²SCAN were checked against electron-beam damage. A threshold's largest part is the energy to free an atom, which was checked by 24 elements' cohesive energies, without zero-point or spin–orbit terms. In r²SCAN those are a mean of 0.36 eV (6%) off, and the differences between elements 0.51 eV (25%), of which 94% have the right sign. The three thresholds meet the marks that were set beforehand, and those differences miss theirs, of 20%. Neither check has a surface of this sort, so it's unchecked.", "slab": "Mo₁₆O₈S₂₈, over 140 Å². The sheet has the bulk crystal's lattice, and hangs free. The modified layer is the lowest, in r²SCAN+rVV10 in our DFT code, of those that learned potentials proposed after 20,182 trial structures. A plasma leaves a layer that is less ordered, and often thicker. Its lattice is r²SCAN+rVV10's, from our DFT code. Its free atoms were relaxed in r²SCAN in VASP, to a largest force of 0.04 eV/Å.", "threshold_in_r²SCAN": {"eV": 4.89, "between_eV": [4.809, 4.978], "found": "as the middle of those two kicks, to within 1.7%", "the_O_leaves_just_above_it_as": "O₂S"}, "the_kicked_atoms": {"about": "In r²SCAN, before the kick. Bonds are judged by distance, up to 1.25 times the covalent radii's sum, but none is counted between a compound's cations, and only one for an H on a non-metal. Bader's charges scatter by about 0.1 e between like atoms.", "kicked_mass_Da": 16.0, "depth_of_the_O_under_the_highest_atom_Å": 0.84, "bonds_to_the_rest_Å": {"O–S": [1.57], "O–Mo": [1.97]}, "Bader_charges_e": {"the_kicked_O": -1.19, "mean_of_the_atoms_that_hold_it": {"Mo": 2.11, "S": 2.47}}, "the_slab's_gap_on_these_k_points_eV": 0.48, "the_slab's_moment_μB": 0.0}, "frozen_removal_energy": {"about": "The energy to take the kicked atoms far away with every atom frozen, theirs and the slab's, as single points on the r²SCAN structure. The slab and the free atoms are each neutral, and each the lowest that a few starting spins led to. The other methods start from r²SCAN's electronic states, and only rVV10 has long-range dispersion. Nothing relaxes, so it's more than a desorption energy.", "eV": {"r²SCAN": 6.4, "r²SCAN+rVV10": 6.49, "PBEsol": 7.09, "RPBE": 5.98, "HSE06": 6.16}, "the_methods": "agree that it costs energy", "spread_eV": 1.11, "spread_%_of_r²SCAN's": 17.3, "moments_in_r²SCAN_μB": {"free O": 2, "the slab that is left": 0.0}}, "trials_in_r²SCAN": [{"kick_eV": 3.774, "outcome": "the O turned back", "after_fs": 203, "steps_calculated": 74, "highest_rise_Å": 1.15, "drift_of_the_total_energy_%_of_the_kick": 3.7}, {"kick_eV": 4.334, "outcome": "the O turned back", "after_fs": 199, "steps_calculated": 75, "highest_rise_Å": 1.35, "drift_of_the_total_energy_%_of_the_kick": 1.2}, {"kick_eV": 4.645, "outcome": "the O turned back", "after_fs": 276, "steps_calculated": 103, "highest_rise_Å": 1.52, "drift_of_the_total_energy_%_of_the_kick": 2.3}, {"kick_eV": 4.809, "outcome": "the O turned back", "after_fs": 184, "steps_calculated": 72, "highest_rise_Å": 1.62, "drift_of_the_total_energy_%_of_the_kick": 4.1}, {"kick_eV": 4.978, "outcome": "O₂S leaves", "after_fs": 187, "steps_calculated": 78, "highest_rise_Å": 3.21, "binding_that_remains_eV": 0.0, "spare_eV": 0.57, "drift_of_the_total_energy_%_of_the_kick": 6.8}, {"kick_eV": 8.297, "outcome": "O₂S leaves", "after_fs": 168, "steps_calculated": 102, "highest_rise_Å": 4.17, "kinetic_energy_along_the_normal_eV": 1.91, "binding_that_remains_eV": 0.0, "spare_eV": 1.87, "gained_by_changes_of_spin_state_eV": 0.06, "drift_of_the_total_energy_%_of_the_kick": 1.2}, {"kick_eV": 9.263, "outcome": "O₂S leaves", "after_fs": 176, "steps_calculated": 101, "highest_rise_Å": 3.49, "kinetic_energy_along_the_normal_eV": 1.59, "binding_that_remains_eV": -0.01, "spare_eV": 1.56, "gained_by_changes_of_spin_state_eV": 0.02, "drift_of_the_total_energy_%_of_the_kick": 0.9}], "the_slowest_flight_that_left": {"about": "In r²SCAN, after the kick of 4.978 eV. The rise, the kinetic energy and the pull are along the normal, for the centre of mass of the kicked atoms with any ligands that hung on them, less any that have broken away. Their moment is that within the PAW spheres, which hold only part of it.", "columns": ["fs", "rise_Å", "kinetic_energy_eV", "the_cell's_potential_energy_eV", "pull_back_eV_per_Å", "moment_μB"], "rows": [[7.15, 0.54, 4.02, 0.94, 3.56, 0.03], [16.13, 1.05, 1.63, 2.91, 5.21, 0.01], [47.02, 1.52, 0.62, 3.0, 1.47, 0.04], [90.0, 2.0, 0.03, 3.55, 2.0, 0.02], [148.14, 2.53, 0.22, 3.29, -0.56, 0.0], [175.96, 3.03, 0.31, 2.81, 0.8, 0.0]], "hardest_pull_eV_per_Å": 5.26, "at_a_rise_of_Å": 1.14, "as_O₂S_comes_clear": {"angle_from_the_normal_deg": 25, "kinetic_energy_of_its_sideways_motion_eV": 0.16, "kinetic_energy_of_its_rotation_and_vibration_eV": 0.6, "kinetic_energy_of_the_slab_eV": 0.69, "largest_move_of_an_atom_of_the_slab_Å": 1.34}}, "least_energy_of_a_particle_that_could_give_the_kick": {"about": "By the kinematics of one elastic head-on collision, from the r²SCAN threshold. They hold only for one direct hit from behind the atom, as by an electron that has crossed a thin foil, and aren't thresholds for a plasma's ions.", "an_ion_eV": {"He": 7.64, "Ne": 4.96, "Ar": 5.99, "Kr": 9.09, "Xe": 12.6}, "an_electron_keV": 34.5}, "tests_of_the_method": {"The frozen removal energy in r²SCAN on a shifted 2×2 mesh": {"eV": 6.42, "difference_eV": 0.02, "difference_%": 0.2}}, "structure": {"about": "In Å, with atoms counted from 0.", "cell": [[12.693, 0.0, 0.0], [-6.346, 10.992, 0.0], [0.0, 0.0, 19.3]], "symbols": ["S", "S", "S", "S", "S", "S", "S", "S", "S", "S", "S", "S", "S", "S", "S", "S", "Mo", "Mo", "Mo", "Mo", "Mo", "Mo", "Mo", "S", "Mo", "Mo", "Mo", "Mo", "Mo", "Mo", "S", "S", "S", "S", "S", "O", "S", "S", "S", "Mo", "S", "S", "Mo", "Mo", "O", "O", "O", "O", "O", "S", "O", "O"], "positions": [[1.613, 0.924, 2.03], [-0.036, 3.614, 1.807], [-1.642, 6.42, 1.818], [-3.148, 9.183, 2.039], [4.782, 0.924, 2.059], [3.188, 3.742, 2.019], [1.548, 6.396, 2.061], [0.088, 9.132, 2.046], [7.929, 0.899, 2.062], [6.333, 3.666, 2.051], [4.775, 6.444, 2.029], [3.212, 9.143, 2.077], [11.13, 0.893, 2.003], [9.488, 3.655, 1.937], [7.919, 6.458, 2.006], [6.351, 9.171, 2.049], [-0.012, 1.904, 3.509], [-1.581, 4.589, 3.397], [-3.121, 7.288, 3.517], [-4.747, 10.087, 3.601], [3.181, 1.886, 3.587], [1.409, 4.548, 3.457], [-1.531, 10.057, 3.599], [-3.112, 9.105, 5.125], [1.712, 10.056, 3.592], [0.012, 12.836, 3.624], [6.357, 7.332, 3.581], [4.771, 10.108, 3.586], [3.202, 12.853, 3.556], [1.615, 15.595, 3.553], [7.913, 11.995, 5.118], [0.009, 14.719, 5.127], [-4.697, 6.421, 5.114], [4.801, 11.986, 5.116], [11.106, 11.914, 5.155], [-1.609, 6.328, 4.547], [1.641, 11.911, 5.139], [3.274, 14.726, 5.078], [6.365, 9.18, 5.192], [-0.112, 7.19, 3.483], [1.279, 6.064, 6.491], [3.099, 3.811, 5.067], [4.069, 7.85, 5.828], [-1.556, 15.692, 3.56], [4.897, 6.402, 4.82], [0.069, 6.588, 7.05], [1.123, 6.114, 4.795], [3.264, 9.352, 4.86], [2.329, 7.233, 6.524], [0.093, 9.027, 5.089], [-0.081, 3.693, 4.547], [4.75, 8.08, 7.362]], "held_atoms": [], "kicked_atoms": [48], "direction_of_the_kick": [0, 0, 1], "moves_of_over_0.2_Å_by_the_end_of_the_trial_at_4.978_eV": {"S 6": [-0.01, -0.05, -0.33], "S 10": [-0.11, 0.09, 0.2], "S 40": [-0.54, -0.52, 2.99], "Mo 42": [-0.22, -0.1, -0.26], "O 44": [0.19, -0.05, 0.1], "O 45": [-0.4, -0.28, 1.64], "O 46": [0.11, 0.21, -0.3], "O 48": [-0.04, -1.28, 3.21], "O 51": [-1.22, -0.52, -0.16]}}, "run_times": ["r²SCAN relaxation in VASP (52 atoms): 2,535 s on 16 vCPUs (AMD EPYC).", "single point in VASP (r²SCAN), 7 runs (49 to 52 atoms): 133 to 490 s each on 16 vCPUs (AMD EPYC, Intel Xeon).", "single points of a free atom or molecule in VASP, in several spin states (r²SCAN), 4 runs (1 to 3 atoms): 37 to 55 s each on 16 vCPUs (AMD EPYC, Intel Xeon).", "a leg of a r²SCAN trajectory in VASP, 20 runs (52 atoms): 1,080 to 5,183 s each on 16 vCPUs (AMD EPYC, Intel Xeon).", "single points in VASP (r²SCAN, r²SCAN+rVV10, PBEsol, RPBE), 2 runs (51 to 52 atoms): 252 to 390 s each on 16 vCPUs (AMD EPYC, Intel Xeon).", "single points of a free atom or molecule in VASP, in several spin states (r²SCAN, r²SCAN+rVV10, PBEsol, RPBE) (1 atoms): 45 s on 16 vCPUs (AMD EPYC).", "r²SCAN single point in VASP, with Bader's charges by critic2 (52 atoms): 250 s on 16 vCPUs (AMD EPYC).", "single points in VASP (r²SCAN, HSE06), 2 runs (51 to 52 atoms): 874 to 1,213 s each on 16 vCPUs (AMD EPYC).", "single points of a free atom or molecule in VASP, in several spin states (r²SCAN, HSE06) (1 atoms): 55 s on 16 vCPUs (AMD EPYC)."]}